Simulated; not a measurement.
{"formula": "Ca2ScTaO6", "space_group": "P2_1/m", "property": "spin–orbit splittings at the band edges", "method": {"name": "r²SCAN with spin–orbit coupling", "program": "dft", "known_error": "In our tests on 11 semiconductors with no atom heavier than tellurium, r²SCAN's split-off energies were typically 5% under the measured ones (in Carrier and Wei, arXiv:cond-mat/0403409), while its gaps are usually too narrow, and its spin splittings have had only one test against measurement (Sakano et al., arXiv:1205.3005)."}, "notes": ["The bands, and so the gap, were made self-consistent with spin–orbit coupling, with no atom moved.", "The crystal has an inversion, which with time reversal keeps every level twofold, so no band's spins are split.", "Coordinates of k are in the reciprocal axes of the conventional cell.", "The remaining notes are on the crystal's structure and ground state.", "In a wide-gap oxide of Ti, V, Nb, Ta, Mo or W, the gap in r²SCAN is typically 0 to 15% below the measured edge of absorption, by our tests."], "caution": "The crystal's structure or ground state is in some doubt; see the notes after the results.", "structure": {"cell": {"a": 5.5, "b": 7.823, "c": 5.678, "beta": 90.21}, "sites": [["Ca", "2e", 0.0137, 0.25, 0.4396], ["Ca", "2e", 0.4945, 0.25, 0.9561], ["Sc", "2a", 0, 0, 0], ["Ta", "2d", 0.5, 0, 0.5], ["O", "2e", 0.5955, 0.25, 0.5306], ["O", "2e", 0.9008, 0.25, 0.0382], ["O", "4f", 0.2103, 0.0503, 0.6904], ["O", "4f", 0.3115, 0.0505, 0.2121]], "relaxed_in": "r²SCAN", "starting_structure": "a calculated one from the Open Quantum Materials Database"}, "values": {"r²SCAN_gap_without_the_coupling_eV": 3.89, "r²SCAN_gap_with_the_coupling_eV": 3.81, "valence_top_at": "zone-boundary point k = (0.5, 0, −0.5)", "conduction_bottom_at": "Γ", "valence_spin_splitting_meV": 0, "valence_spin_splitting_coefficient_α_eV_Å": 0, "conduction_spin_splitting_meV": 0, "conduction_spin_splitting_coefficient_α_eV_Å": 0}, "ground_state": {"method": "r²SCAN", "program": "dft", "energy_above_hull_meV_per_atom": 23, "magnetic_order": "none"}, "notes_on_the_results": {"notes": ["Without the coupling, the conduction edge at Γ has three levels within 268 meV. With it, the second pair of levels there lies 126 meV higher than the first, and the third 420 meV higher. The closest fit to one threefold level has a split-off energy of 278 meV, with the reverse of the coupling's sign in p orbitals. That doesn't count as a value, since without the coupling another level lies 463 meV higher, and the coupling here may be strong enough to mingle the two.", "Without the coupling, the valence edge isn't a threefold level that lies clear of the other bands, so it gets no split-off energy.", "The remaining notes are on the crystal's structure and ground state.", "The crystal lies 23 meV per atom above another structure of this formula, one from the Materials Project in space group P2_1/c."]}, "run_times": {"this_property": ["r²SCAN+SOC single point with band energies (20 atoms, 36 k-points, with a search for the band edges over many further k-points): 19 s on 16 vCPUs (AMD EPYC)."]}}